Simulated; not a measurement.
{"formula": "NiMnTeS", "space_group": "R3m", "property": "orbital make-up of the electronic states", "method": {"name": "r²SCAN+rVV10, with Löwdin's projections of the states", "program": "our DFT code", "known_error": "In our tests on 61 crystals, our DFT code and VASP agreed within 0.05 eV on a centre and 1 point on a share nine times in ten, but another choice of orbitals often changes a share by 10 to 60% of itself, and typically moves a centre by 0.1 eV, or by 0.3 for an early metal's d and 0.7 for a metal's p."}, "notes": ["Our DFT code projects the states on free atoms' orbitals, made orthogonal by Löwdin's method, and our own script averages over energy, so counts and shares are approximate.", "A shell's centre is the mean energy of the middle 80% of its filled states, over all its element's atoms, and its marks are the means around their 10% and 90% points. Its count includes its share of the bonds, so a formally empty shell has one too.", "Energies are from the Fermi level, and states are counted down to −12 eV, or −17 for Te 5s, Te 5p and S 3p. A shell may have gaps between its marks, so its centre is a mean and needn't be a level. Weight in a distant band can pull a mark far out, and the centre too.", "Densities of states are of both spins, and are converged to about 5%, except beside narrow peaks and in dips. Those at the Fermi level are averaged over about 0.1 eV, so beside a steep edge they take in its tail.", "The rest of the states lies in shells that aren't named, such as most elements' outer s, or in no orbital, as between the atoms. Most metals' empty p shells aren't projected on, so their neighbours' counts and shares take in part of that weight.", "These states are calculated without spin–orbit coupling, which would split Te 5p.", "The remaining notes are on the crystal's structure and ground state.", "Without a U, r²SCAN+rVV10 can turn an insulating sulfide or selenide with moments into a metal, as r²SCAN did GaV₄S₈ in our tests, though most such metals had no gap in HSE06 either.", "r²SCAN+rVV10 can give a metal moments that are too large, or that the real one lacks, and can choose the wrong order."], "structure": {"cell": {"a": 3.881, "c": 18.917}, "sites": [["Ni", "3a", 0, 0, 0], ["Mn", "3a", 0, 0, 0.4025], ["Te", "3a", 0, 0, 0.6115], ["S", "3a", 0, 0, 0.117]], "relaxed_in": "r²SCAN+rVV10", "starting_structure": "a calculated one from the Alexandria database"}, "values": {"filled_shells": {"Ni 3d": {"electrons_per_atom": 8.8, "centre_eV": -2.25, "lower_mark_eV": -4.1, "upper_mark_eV": -0.8}, "Mn 3d": {"electrons_per_atom": 5.4, "centre_eV": -3.15, "lower_mark_eV": -4.9, "upper_mark_eV": -1.2}, "Te 5s": {"electrons_per_atom": 1.9, "centre_eV": -11.59, "lower_mark_eV": -12.3, "upper_mark_eV": -7.5}, "Te 5p": {"electrons_per_atom": 4.3, "centre_eV": -3.29, "lower_mark_eV": -5.5, "upper_mark_eV": -0.7}, "S 3p": {"electrons_per_atom": 4.8, "centre_eV": -3.74, "lower_mark_eV": -5.5, "upper_mark_eV": -0.9}}, "states_at_the_fermi_level_per_eV_per_atom": 0.41, "mean_states_per_eV_per_atom_in_ranges_from_the_fermi_level": {"−1.5 to 0 eV": 0.83, "−0.3 to 0 eV": 0.54, "0 to 0.3 eV": 0.31, "0 to 1.5 eV": 0.32}, "shares_at_the_fermi_level_percent": {"Ni 3d": 28, "Te 5p": 25, "S 3p": 23, "Mn 3d": 17, "Te 5s": 1, "the rest": 6}, "states_at_the_fermi_level_per_eV_per_atom_of_its_element": {"Ni 3d": 0.47, "Mn 3d": 0.28, "Te 5s": 0.013, "Te 5p": 0.41, "S 3p": 0.38}}, "ground_state": {"method": "r²SCAN+rVV10", "program": "our DFT code", "energy_above_hull_meV_per_atom": 126, "magnetic_order": "antiferromagnetic"}, "notes_on_the_results": {"notes": ["Within 1.5 eV of the Fermi level the density of states, per eV and atom and averaged over about 0.1 eV, is highest (1.16) at −1.45 eV. Within 1.5 eV of the Fermi level it is lowest (0.11) at +1.40 eV."]}, "run_times": {"this_property": ["Our DFT code, r²SCAN+rVV10 single point with density of states (8 atoms, 11×11×11 k-mesh, 20×20×20 k-mesh for the density of states, spin-polarised): 1.9 min on 16 vCPUs (AMD EPYC)."]}}